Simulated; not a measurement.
{"formula": "Y5Tl4In", "space_group": "P4/mmm", "property": "relaxed structure and formation energy", "method": {"name": "r²SCAN", "program": "our DFT code", "known_error": "On alloys and other crystals with few anions or none in our tests, it missed measured formation enthalpies by 0.05 eV per atom and volumes by 1.5% on average. Its competing phases and elements may have used any of our builds. Put on one zero, their energies agreed within 0.13 meV per atom in nine of ten, but about one magnetic run in fifty ended in another state."}, "notes": ["DFT took every step of the relaxation. No distortion of lower symmetry was looked for, except any that an order of spins or orbitals brings, so the crystal may be unstable against one.", "The values with spin–orbit coupling rest on a further run, with no atom moved and the spins started along c. All the others leave it out. In our tests on six compounds, our DFT code and VASP differed by 0.01 eV per atom on average in the coupling's effect on the formation energy.", "The hull is built from a list of measured and predicted phases of these elements, in the same method. Most of those were relaxed by a learned potential and then loosely by DFT, which in a few left the potential's cell as it was.", "In our tests the cohesive energies of 22 transition metals missed by 0.4 eV per atom on average, and a compound carries its elements' errors in proportion.", "Without spin–orbit coupling, which lowers free atoms of Tl, Pb, Bi and Po, the cohesive energy is too high.", "The states at the Fermi level are averaged over about 0.1 eV.", "A label such as Y1 counts that element's sites, in the structure's order.", "The formation energy is relative to hcp Y (ferromagnetic in r²SCAN, unlike the real metal; the moments lower that metal by about 40 meV per Y atom), hcp Tl and tetragonal In.", "Our list of phases has no other structure of this formula, so none was compared."], "caution": "Some of these results are doubtful; see the notes after them.", "structure": {"cell": {"a": 3.778, "c": 18.88}, "sites": [["Y", "1a", 0, 0, 0], ["Y", "2g", 0, 0, 0.2008], ["Y", "2g", 0, 0, 0.401], ["Tl", "2h", 0.5, 0.5, 0.1004], ["Tl", "2h", 0.5, 0.5, 0.3009], ["In", "1d", 0.5, 0.5, 0.5]], "relaxed_in": "r²SCAN", "before_relaxation": {"source": "a calculated one from the Alexandria database", "space_group": "P4/mmm", "cell": {"a": 3.76, "c": 19.314}, "sites": [["Y", "1a", 0, 0, 0], ["Y", "2g", 0, 0, 0.2013], ["Y", "2g", 0, 0, 0.402], ["Tl", "2h", 0.5, 0.5, 0.1006], ["Tl", "2h", 0.5, 0.5, 0.3014], ["In", "1d", 0.5, 0.5, 0.5]]}}, "values": {"formation_energy_eV_per_atom": -0.488, "energy_above_hull_meV_per_atom": 30, "cohesive_energy_eV_per_atom": 3.62, "band_gap_eV": 0.0, "states_at_fermi_level_per_eV_per_atom": 0.62, "unenhanced_sommerfeld_coefficient_mJ_per_K2_per_mol_of_atoms": 1.47, "density_g_per_cm3": 8.48, "volume_Å3_per_atom": 26.95, "magnetic_order": "ferrimagnetic", "kind_of_order_is_decided_in_this_method": false, "net_moment_μB_per_formula_unit": 0.08, "formation_energy_with_spin_orbit_eV_per_atom": -0.536, "band_gap_with_spin_orbit_eV": 0.0, "states_at_fermi_level_with_spin_orbit_per_eV_per_atom": 0.62, "dimensions_of_bonding": 3, "is_polar": false, "nearest_neighbours_Å": {"Y–In": 3.26, "Y–Tl": 3.27}, "neighbours": {"Y1": "8 Tl at 3.28 Å and 6 Y (4 at 3.78 and 2 at 3.79 Å)", "Y2": "8 Tl (4 at 3.27 and 4 at 3.28 Å) and 6 Y (5 at 3.78 and 1 at 3.79 Å)", "Y3": "4 In at 3.26 Å, 4 Tl at 3.27 Å and 6 Y (1 at 3.74 and 5 at 3.78 Å)", "Tl1": "8 Y at 3.28 Å and 6 Tl (4 at 3.78 and 2 at 3.79 Å)", "Tl2": "8 Y at 3.27 Å, 1 In at 3.76 Å and 5 Tl (4 at 3.78 and 1 at 3.79 Å)", "In": "8 Y at 3.26 Å and 2 Tl at 3.76 Å"}, "shortest_distances_of_other_pairs_Å": {"In–In": 3.78}, "lowest_mixture_of_other_formulas": [{"formula": "YTl", "space_group": "Cmcm", "share_of_atoms": 0.706, "formation_energy_eV_per_atom": -0.491, "structure_is_by_analogy": true}, {"formula": "Y11Tl4In6", "space_group": "I4/mmm", "share_of_atoms": 0.247, "formation_energy_eV_per_atom": -0.576, "structure_is_by_analogy": true}, {"formula": "Y3In5", "space_group": "Pnma", "share_of_atoms": 0.047, "formation_energy_eV_per_atom": -0.621, "structure_is_from": "the Materials Project"}], "energy_above_that_mixture_meV_per_atom": 30, "lower_form_from_a_second_start": {"space_group": "P4/mmm", "cell": {"a": 3.529, "c": 21.523}, "sites": [["Y", "1a", 0, 0, 0], ["Y", "2g", 0, 0, 0.2], ["Y", "2g", 0, 0, 0.4003], ["Tl", "2h", 0.5, 0.5, 0.0999], ["Tl", "2h", 0.5, 0.5, 0.2999], ["In", "1d", 0.5, 0.5, 0.5]]}}, "notes_on_the_results": {"notes": ["A second start reached a lower form with another magnetic state, so the kind of order isn't decided.", "Started from a learned potential's guess instead, DFT relaxes the crystal into another form, with space group P4/mmm and 26.81 Å³ per atom, which is 5 meV per atom lower, and which the energy above the hull doesn't count. That form is antiferromagnetic, with moments of up to 0.20 μB within atomic spheres.", "Neighbours in that form: Y1 has 8 Tl at 3.29 Å and 4 Y at 3.53 Å [cuboctahedron]. Y2 has 8 Tl (4 at 3.29 and 4 at 3.30 Å) and 4 Y at 3.53 Å [cuboctahedron]. Y3 has 4 In at 3.29 Å, 4 Tl at 3.30 Å and 4 Y at 3.53 Å [cuboctahedron]. Tl1 has 8 Y (4 at 3.29 and 4 at 3.30 Å) and 4 Tl at 3.53 Å [cuboctahedron]. Tl2 has 8 Y (4 at 3.29 and 4 at 3.30 Å) and 4 Tl at 3.53 Å [cuboctahedron]. In has 8 Y at 3.29 Å and 4 In at 3.53 Å [cuboctahedron].", "The other values and the later notes are of the crystal, and not of that form.", "The YTl in the mixture lies 30 meV per atom below a measured form, which is in space group Pm-3m (COD 1527195).", "The relaxed crystal is itself among the listed phases, one from Alexandria.", "The magnetic order is undecided, since the lowest states are too close to rank with confidence. DFT often gives a metal weak moments that the real one lacks, so this one's may not be real."]}, "run_times": {"relaxation_and_ground_state": ["The learned potential PET-MAD, first guess at the structure, which DFT may not use (10 atoms): 15 s on 4 vCPUs (AMD EPYC).", "Our DFT code, r²SCAN single point, 26 runs (10 atoms): from 10 s (128 k-points, light settings) to 89 s (128 k-points, spin-polarised, light settings) on 4 vCPUs (Intel Xeon), summing to 13 min.", "Our DFT code, r²SCAN single point, 27 runs (spin-polarised): from 8 s (20 atoms, 64 k-points, light settings) to 82 s (40 atoms, 72 k-points, light settings) on 16 vCPUs (Intel Xeon), summing to 8.2 min.", "Our DFT code, r²SCAN relaxation, 4 runs (10 atoms): from 13 s (507 k-points, 5 steps) to 58 s (507 k-points, spin-polarised, 5 steps) on 16 vCPUs (Intel Xeon), summing to 1.9 min.", "Our DFT code, r²SCAN relaxation (10 atoms, 50 k-points, spin-polarised, 4 steps): 30 s on 4 vCPUs (Intel Xeon).", "Our DFT code, r²SCAN single point with band energies (10 atoms, 507 k-points, bands at 111 k-points, spin-polarised): 36 s on 16 vCPUs (Intel Xeon).", "Our DFT code, r²SCAN single point with density of states (10 atoms, 98 k-points, 784-point k-mesh for the density of states, spin-polarised): 19 s on 16 vCPUs (Intel Xeon).", "Our DFT code, r²SCAN+SOC single point with density of states (10 atoms, 98 k-points, 784-point k-mesh for the density of states): 83 s on 16 vCPUs (Intel Xeon).", "Together these used 4.2 vCPU-hours."]}}